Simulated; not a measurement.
{"formula": "Ca2ZnBiAs", "space_group": "P2_1/m", "property": "phonon spectrum", "method": {"name": "harmonic phonons by finite displacements in r²SCAN+rVV10", "program": "The DFT code for the forces and phonopy 4.13 for the interpolation, with our own scripts for the force constants and sums", "known_error": "In our tests of r²SCAN on insulators without moments, the highest optical frequency at Γ, without any longitudinal shift, was typically 1.3% from the measured one (91 crystals) and the entropy at 298 K 1.2% (62), with nine in ten within about 6 and 4%, but one soft polar mode was 30% too low."}, "notes": ["The force constants are from frozen waves at 8 distinct wavevectors, on a superlattice that is at least 8 Å across.", "The LO–TO splitting is from Born charges and ε∞ found by perturbation theory with r²SCAN.", "The optical frequencies at Γ are without the shift of the longitudinal modes.", "On a superlattice under 10 Å across the displacements may be off by 5% or more, since it has few of the long waves on which they rest.", "The sums over the modes are given whether or not the crystal survives to each temperature, and leave out anharmonicity and thermal expansion.", "An instability between the calculated wavevectors could be missed, as could a weak one to a uniform strain.", "The Debye temperature is that of a Debye spectrum with the same mean frequency, and can lie far from the usual one, which rests on the sound waves.", "The dispersion's lines are in the reciprocal axes of the conventional cell, and run from Γ up to the wave that doubles the primitive cell. A point with * is interpolated, which is least sure for the lowest branches, and can make a real mode imaginary. At ζ = 0 the longitudinal modes have their shift for that direction. On a superlattice under 10 Å across, a low mode with * can be off by half or more, as one was in our test of HfVGe.", "Wavevectors q are in the reciprocal axes of the conventional cell.", "The vibrations are calculated without spin–orbit coupling, which can shift them with such heavy atoms.", "The remaining notes are on the crystal's structure and ground state.", "Without spin–orbit coupling, the gap in r²SCAN+rVV10 of a compound of Pb, Bi or Po can be far wider than the real one, as it is in PbTe and Bi₂Te₃.", "With spin–orbit coupling a gap in r²SCAN+rVV10 is usually too narrow, so it needn't be nearer the real one than the gap without."], "values": {"has_imaginary_modes": false, "highest_frequency_cm-1": 287, "optical_frequencies_at_gamma_cm-1": [34, 41, 46, 68, 74, 75, 76, 85, 97, 102, 103, 114, 127, 147, 154, 157, 157, 160, 178, 188, 194, 199, 202, 205, 222, 267, 278], "highest_longitudinal_frequency_at_gamma_cm-1": 287, "frequencies_at_zone_boundary_cm-1": {"q = (1/2, 0, 0)": [18, 35, 36, 40, 46, 59, 63, 69, 77, 81, 83, 94, 102, 106, 127, 132, 150, 151, 155, 156, 167, 177, 187, 195, 199, 201, 202, 221, 280, 285], "q = (0, 0, 1/2)": [22, 31, 38, 38, 52, 54, 64, 68, 69, 79, 80, 87, 105, 105, 117, 123, 149, 150, 157, 161, 161, 173, 198, 201, 202, 204, 220, 226, 273, 276], "q = (1/2, 1/2, 1/2)": [38, 38, 54, 54, 57, 57, 78, 78, 90, 90, 110, 110, 117, 117, 121, 121, 154, 154, 161, 161, 166, 166, 193, 193, 199, 199, 213, 213, 268, 268], "q = (1/2, 1/2, 0)": [39, 39, 50, 50, 60, 60, 75, 75, 87, 87, 106, 106, 112, 112, 127, 127, 154, 154, 156, 156, 164, 164, 193, 193, 212, 212, 215, 215, 268, 268], "q = (1/2, 0, 1/2)": [42, 42, 45, 45, 52, 54, 58, 68, 68, 73, 84, 87, 103, 116, 121, 133, 147, 149, 159, 160, 165, 175, 189, 196, 200, 202, 207, 216, 280, 284], "q = (0, 1/2, 0)": [51, 51, 54, 54, 68, 68, 74, 74, 85, 85, 100, 100, 111, 111, 127, 127, 152, 152, 158, 158, 172, 172, 189, 189, 198, 198, 213, 213, 270, 270], "q = (0, 1/2, 1/2)": [53, 53, 54, 54, 66, 66, 73, 73, 92, 92, 100, 100, 115, 115, 126, 126, 146, 146, 161, 161, 170, 170, 188, 188, 198, 198, 213, 213, 269, 269]}, "dispersion_cm-1": {"(ζ, 0, 0)": {"ζ = 0": [0, 0, 0, 34, 41, 46, 68, 74, 75, 76, 88, 97, 103, 114, 119, 127, 147, 154, 157, 157, 160, 185, 191, 194, 199, 202, 205, 223, 278, 286], "ζ = 1/4*": [13, 23, 34, 40, 46, 47, 59, 66, 76, 79, 88, 95, 107, 115, 120, 126, 148, 153, 156, 157, 162, 183, 188, 195, 200, 200, 204, 222, 279, 285], "ζ = 1/2": [18, 35, 36, 40, 46, 59, 63, 69, 77, 81, 83, 94, 102, 106, 127, 132, 150, 151, 155, 156, 167, 177, 187, 195, 199, 201, 202, 221, 280, 285]}, "(0, ζ, 0)": {"ζ = 0": [0, 0, 0, 34, 41, 46, 68, 75, 75, 76, 85, 97, 102, 103, 114, 127, 149, 154, 157, 160, 163, 178, 188, 194, 202, 205, 222, 225, 267, 278], "ζ = 1/4*": [40, 41, 44, 46, 58, 61, 70, 77, 86, 87, 94, 98, 105, 109, 113, 122, 151, 154, 160, 161, 169, 174, 186, 188, 197, 197, 218, 222, 267, 274], "ζ = 1/2": [51, 51, 54, 54, 68, 68, 74, 74, 85, 85, 100, 100, 111, 111, 127, 127, 152, 152, 158, 158, 172, 172, 189, 189, 198, 198, 213, 213, 270, 270]}, "(0, 0, ζ)": {"ζ = 0": [0, 0, 0, 34, 41, 46, 68, 74, 75, 78, 86, 97, 103, 105, 114, 127, 147, 154, 157, 157, 160, 178, 194, 199, 202, 205, 220, 228, 271, 278], "ζ = 1/4*": [13, 21, 28, 41, 45, 46, 65, 72, 72, 79, 82, 94, 103, 104, 116, 125, 148, 152, 157, 160, 161, 175, 196, 200, 203, 204, 220, 227, 272, 277], "ζ = 1/2": [22, 31, 38, 38, 52, 54, 64, 68, 69, 79, 80, 87, 105, 105, 117, 123, 149, 150, 157, 161, 161, 173, 198, 201, 202, 204, 220, 226, 273, 276]}}, "density_of_states": {"bin_width_cm-1": 20, "percent_of_modes": [0, 4, 14, 10, 9, 11, 4, 11, 9, 10, 10, 1, 0, 6, 1]}, "mean_frequency_cm-1": 132, "mean_frequency_by_element_cm-1": {"Ca": 152, "Zn": 136, "Bi": 71, "As": 150}, "debye_temperature_of_the_mean_frequency_K": 254, "widest_gap_cm-1": 39, "branch_groups": [{"branches": 16, "range_cm-1": [0, 133], "kinetic_energy_percent": {"Bi": 34, "Ca": 27, "As": 20, "Zn": 18}}, {"branches": 12, "range_cm-1": [146, 228], "kinetic_energy_percent": {"Ca": 62, "Zn": 17, "As": 16}}, {"branches": 2, "range_cm-1": [267, 287], "kinetic_energy_percent": {"Zn": 48, "As": 46}}], "zero_point_energy_meV_per_atom": 24.6, "vibrational_free_energy_meV_per_atom": {"50 K": 23, "100 K": 17, "200 K": -8, "298 K": -45, "600 K": -201, "1000 K": -468}, "vibrational_entropy_J_per_K_mol_atoms": {"50 K": 6.6, "100 K": 16.7, "200 K": 31.1, "298 K": 40.5, "600 K": 57.5, "1000 K": 70.2}, "isochoric_heat_capacity_J_per_K_mol_atoms": {"50 K": 10.5, "100 K": 18.2, "200 K": 22.8, "298 K": 23.9, "600 K": 24.7, "1000 K": 24.8}, "isochoric_specific_heat_at_298_K_J_per_g_K": 0.279, "mean_on_site_force_constant_N_per_m": {"Ca": 61, "Zn": 93, "Bi": 81, "As": 124}, "rms_displacement_along_one_axis_at_298_K_Å": {"Ca": 0.126, "Zn": 0.132, "Bi": 0.118, "As": 0.11}, "rms_displacement_along_one_axis_at_0_K_Å": {"Ca": 0.058, "Zn": 0.052, "Bi": 0.038, "As": 0.045}, "rms_displacement_by_axis_at_298_K_Å": {"Ca": {"a": 0.144, "b": 0.112, "c": 0.119}, "Zn": {"a": 0.12, "b": 0.122, "c": 0.157}, "Bi": {"a": 0.125, "b": 0.098, "c": 0.129}, "As": {"a": 0.114, "b": 0.101, "c": 0.12}}}, "structure": {"cell": {"a": 7.471, "b": 4.366, "c": 8.913, "beta": 105.8}, "sites": [["Ca", "2e", 0.1857, 0.25, 0.3964], ["Ca", "2e", 0.2244, 0.25, 0.9764], ["Zn", "2e", 0.511, 0.25, 0.7321], ["Bi", "2e", 0.7073, 0.25, 0.302], ["As", "2e", 0.8354, 0.25, 0.8213]], "relaxed_in": "r²SCAN+rVV10", "starting_structure": "a calculated one from the Alexandria database"}, "ground_state": {"method": "r²SCAN+rVV10", "program": "dft", "energy_above_hull_meV_per_atom": 63, "magnetic_order": "none"}, "notes_on_the_results": {"notes": ["The zone's boundary is listed only where a wave doubles the cell. The softest mode there has 61% of its kinetic energy on Bi, 19% on As and 17% on Ca, and moves the atoms mostly along c."]}, "run_times": {"this_property": ["r²SCAN+rVV10 single point, 83 runs: from 16 s (10 atoms, 256 k-points) to 84 s (20 atoms, 128 k-points) on 16 vCPUs, summing to 68 min.", "r²SCAN DFPT permittivity and Born charges with their ground state (10 atoms, 140 k-points, further k-points of its own for the field's response): 3.4 min on 16 vCPUs (AMD EPYC).", "phonopy, phonon spectrum and thermal properties from given force constants (10 atoms): 3 s on 4 vCPUs (AMD EPYC).", "phonopy, phonon density of states from given force constants (10 atoms): 2 s on 4 vCPUs (AMD EPYC).", "phonopy, phonon dispersion from given force constants (10 atoms): 2 s on 4 vCPUs (AMD EPYC).", "Together these used 19 vCPU-hours."]}}